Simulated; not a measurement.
{"step": "MoO2(CH3)F* + H* → MoO2F* + CH4*", "face": "Mo(110)", "about": "Part of a network of reactions for the thermal atomic layer deposition of Mo on itself. The slab was cut from the crystal at rev-vdW-DF2's lattice (a = 3.149 Å), and is 6.7 Å thick, with its lowest 50% of atoms held. In rev-vdW-DF2's tests of this slab with Cl, CO and an adatom, a finer k-mesh than the energies' moved an energy of adsorption by up to 0.03 eV (1.5%), a wider cell (where the site was the same) by 0.02 eV (0.8%), and more held layers by 0.02 eV (0.9%), where the percentages are of those energies' mean size. ", "method": "Plane-wave PAW DFT in our DFT code. rev-vdW-DF2 made the structures and vibrations, from starts that learned potentials proposed, and r²SCAN+rVV10, optB88-vdW and RPBE are single points on those structures. optB88-vdW is close kin to rev-vdW-DF2, so their agreement shows little, and RPBE has no dispersion, so it binds large fragments too weakly. A star marks what is adsorbed. Each fragment is alone in its cell on a clean face, where a film that grows is crowded and rough. Energies are electronic, with no zero-point energy unless they say so. The slab is Mo64, with its lowest 32 atoms held, in a cell of 1.12 nm² by 25 Å, with a dipole correction. Its k-mesh is 2×2 shifted for structures and 3×3 for energies, which are extrapolated from a Gaussian smearing of 0.2 eV. Each energy had a search for lower electronic states. rev-vdW-DF2's also tested for a magnet, and the other methods have spin only where it found one. Wavenumbers are with the slab held still, so by the reduced mass the stretch of a bond to one of its atoms is too low, by up to about half where that atom is much the lighter. Reactants and products are each at their lowest found, and apart, from runs that aren't among those timed here. Atoms count as bonded within 1.22 times the sum of their covalent radii plus 0.1 Å, and hollows of different stacking aren't told apart.", "search": "The learned potential PET-MAD began 18 scans and 40 guesses with the bonds half made, and refined the lowest, which it also tried at 24 other places. Another learned potential climbed from 32 copies of the lowest tops. DFT tried 3 of the lowest paths, and a lower one may exist. Moves between sites and conformers are taken to be faster than the step. One calculator jumped between all these structures, which is the likely cause of any warning on its trajectory's energy.", "known_errors": ["Against 15 barriers of small molecules on Ru, Rh, Ir and NiAl, derived from measurements (three are those of functionals that match molecular beams, one of them RPBE), the mean absolute error was 0.41 eV (46% of the mean size) in rev-vdW-DF2, 0.50 (55%) in r²SCAN+rVV10, 0.35 (39%) in optB88-vdW and 0.16 (18%) in RPBE. On average rev-vdW-DF2 put the 7 from the gas 0.56 eV (77%) too low, the 5 splittings on the surface 0.29 eV (31%) too low and the 3 recombinations 0.28 eV (22%) too high. In rev-vdW-DF2, 29 differences between them of over 0.2 eV (0.87 on average) were 58% off, and 86% had the right sign. So rev-vdW-DF2 missed our pass mark (0.2 eV and 25%, with differences under 50% off and 85% right in sign). RPBE met it. Trends between faces are barely tested. No measured case had a halogen, a precursor or a large ligand, or was on Mo or a silicide.", "In all 26 whole reactions that were checked against tabulated enthalpies (of metal halides, carbonyls and RuO₄), all four methods put the way from the gaseous precursor to the film too far uphill, by a mean 1.6 to 1.9 eV a molecule (47% to 57% of the mean size). Their spread doesn't show this error, and how it's shared among the steps is unknown.", "A random 162 steps were searched again on PET-MAD alone, about three times as hard and from another seed. In rev-vdW-DF2 its top was over 0.1 eV lower (about 14% of a typical barrier) in 24, and that much higher in 11. Only 10 of the lower ones were converged saddles that lead to the products, and those were at most 0.5 eV lower.", "As a test of the program alone, VASP made r²SCAN+rVV10 single points on the same structures for 1099 steps of smaller fragments without spin. Its barriers differed from our DFT code's by a mean 0.004 eV (0.6% of their mean size), and by at most 0.03."], "outcome": "The top is a saddle that was converged on DFT's forces, with a negative curvature along its mode. DFT relaxations from its two sides gave the structures before and after it. Those could stop at 0.05 eV/Å, so either may be a shelf and no true minimum. It's the highest point of a path of several stages, not all of which DFT followed.", "top_above_the_reactants_eV": {"rev-vdW-DF2": 0.75, "r²SCAN+rVV10": 0.83, "optB88-vdW": 0.71, "RPBE": 0.54, "range": "0.29 eV, 41% of their mean size (0.12 eV without RPBE)"}, "reaction_energy_eV": {"rev-vdW-DF2": 0.24, "r²SCAN+rVV10": 0.38, "optB88-vdW": 0.13, "RPBE": -0.28, "range": "0.66 eV, 256% of their mean size (0.25 eV without RPBE)", "signs": "differ, but only by RPBE's"}, "rates": {"about": "By transition-state theory, at kT/h over the highest in free energy of the top and the two sides, with no tunnelling, diffusion or count of equivalent paths. Where two fragments meet, a constant is per site, and is to be multiplied by both coverages. The adsorbate's atoms vibrate harmonically on a rigid slab, with imaginary modes and those under 50 cm⁻¹ raised to that, which understates the entropy of what is loosely bound.", "°C": [200, 300, 400], "forward": {"rev-vdW-DF2_zero_point_change_to_the_top_eV": 0.01, "rev-vdW-DF2_prefactor_over_the_top_at_300_°C_per_s": "4.3e+13", "log10_rate_constant_per_s": {"rev-vdW-DF2": [5.5, 7.0, 8.0], "r²SCAN+rVV10": [4.6, 6.2, 7.4], "optB88-vdW": [5.9, 7.3, 8.3], "RPBE": [7.7, 8.8, 9.6], "range": [3.1, 2.6, 2.2], "range_without_RPBE": [1.3, 1.1, 0.9]}}, "backward": {"rev-vdW-DF2_zero_point_change_to_the_top_eV": -0.09, "rev-vdW-DF2_prefactor_over_the_top_at_300_°C_per_s": "2.3e+09", "log10_rate_constant_per_s": {"rev-vdW-DF2": [5.0, 5.7, 6.2], "r²SCAN+rVV10": [5.6, 6.2, 6.6], "optB88-vdW": [4.3, 5.1, 5.7], "RPBE": [1.8, 3.0, 3.9], "range": [3.8, 3.2, 2.7], "range_without_RPBE": [1.3, 1.1, 0.9]}}}, "in_rev-vdW-DF2": {"apart": {"MoO2(CH3)F*": "Mo to 4 Mo; C to 2 Mo; H to 1 Mo; O to 3 Mo (×2)", "H*": "H to 3 Mo", "MoO2F*": "Mo to 4 Mo; O to 3 Mo (×2)", "CH4*": "no bond to the slab"}, "along_the_path": {"before": {"eV_against_the_top_on_the_structures_mesh": -0.3, "parting_Mo1–C2_Å": 2.15, "forming_C2–H9_Å": 2.33, "bonded": "Mo to 4 Mo; O to 3 Mo (×2); H to 1 Mo"}, "top": {"eV_against_the_top_on_the_structures_mesh": 0.0, "parting_Mo1–C2_Å": 2.24, "forming_C2–H9_Å": 1.52, "bonded": "Mo to 4 Mo; O to 3 Mo (×2)"}, "after": {"eV_against_the_top_on_the_structures_mesh": -0.39, "parting_Mo1–C2_Å": 2.61, "forming_C2–H9_Å": 1.13, "bonded": "Mo to 4 Mo; O to 3 Mo (×2)"}}, "at_the_top": {"bonds_to_the_slab_Å": {"Mo1–Mo(s)": [2.56, 2.58, 2.98, 3.04], "O7–Mo(s)": [2.11, 2.11, 2.23], "O8–Mo(s)": [2.1, 2.11, 2.13]}, "own_bonds_Å": {"Mo1–C2": 2.24, "C2–H3": 1.1, "C2–H4": 1.11, "C2–H5": 1.1, "Mo1–F6": 1.9, "Mo1–O7": 2.11, "Mo1–O8": 2.18, "Mo1–H9": 1.8}, "bader_charge_e": -1.9, "bader_charges_e": {"Mo1": 1.25, "C2": -0.27, "H3": 0.05, "H4": 0.03, "H5": 0.02, "F6": -0.64, "O7": -1.12, "O8": -1.11, "H9": -0.1}, "work_function_eV": {"clean": 4.84, "with_it": 4.83}, "d_band_centre_of_the_bonded_atoms_when_clean_eV": -0.21, "largest_move_of_a_slab_atom_Å": 0.13, "wavenumbers_cm-1": "874i 73 92 119 137 168 185 212 225 324 334 350 372 397 447 461 471 595 817 876 1193 1367 1398 1623 2847 2992 3053", "structure_Å": "Mo1 0.00 0.00 2.04; C2 1.79 -0.08 3.38; H3 2.00 0.81 3.97; H4 1.18 -0.78 4.00; H5 2.72 -0.60 3.10; F6 -0.71 1.19 3.35; O7 0.48 -1.96 1.40; O8 -2.05 -0.26 1.35; H9 1.68 0.66 2.05; Mo(s) -0.84 -1.23 -0.07; Mo(s) -1.76 1.42 0.11; Mo(s) 1.97 -1.25 0.08; Mo(s) 0.99 1.35 0.10; Mo(s) 0.16 -3.72 0.09; Mo(s) -3.53 -1.14 0.09"}}, "run_times": ["a search for a fragment's poses with the learned potential PET-MAD (72 atoms): 617 s on 16 vCPUs (AMD EPYC).", "a search for a step's saddles with the learned potential PET-MAD (73 atoms): 1,901 s on 16 vCPUs (Intel Xeon).", "rev-vdW-DF2 search for a saddle and its ends in our DFT code, with the learned potential PET-MAD choosing the steps, 2 runs (73 atoms): 526 to 2,845 s each on 16 vCPUs (AMD EPYC, Intel Xeon).", "rev-vdW-DF2 relaxation of a slab in our DFT code (64 atoms): 29 s on 16 vCPUs (AMD EPYC).", "rev-vdW-DF2 single point on a slab in our DFT code, with a search for lower electronic states, 3 runs (64 to 73 atoms): 20 to 281 s each on 16 vCPUs (AMD EPYC).", "r²SCAN+rVV10 single point on a slab in our DFT code, with a search for lower electronic states, 2 runs (64 to 73 atoms): 166 to 294 s each on 16 vCPUs (AMD EPYC).", "optB88-vdW single point on a slab in our DFT code, with a search for lower electronic states, 2 runs (64 to 73 atoms): 41 to 140 s each on 16 vCPUs (AMD EPYC, Intel Xeon).", "RPBE single point on a slab in our DFT code, with a search for lower electronic states, 2 runs (64 to 73 atoms): 45 to 56 s each on 16 vCPUs (AMD EPYC).", "searches for saddles and their ends with a learned potential, and not DFT (73 atoms): 30 s on one shared H100.", "rev-vdW-DF2 force constants of an adsorbate by finite differences in our DFT code, 2 runs (73 atoms): 321 to 452 s each on 16 vCPUs (AMD EPYC)."]}